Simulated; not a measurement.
{"material": "amorphous Sb₅₉Te₃₀S₁₁", "family": "selector and phase-change alloys", "design": {"base": "Sb", "second": "S", "second_percent": 11, "third": "Te", "third_percent": 30, "fourth": null, "fourth_percent": 0}, "nominal_atomic_percent": {"S": 11.0, "Sb": 59.0, "Te": 30.0}, "method": "One cell of this glass, which learned potentials quenched from the melt and DFT then relaxed. One cell's values scatter about the glass's. The melts were cooled under a load, which was chosen to bring six trial glasses near their measured densities. So fast a quench leaves more disorder than a real glass has, and the composition may really crystallise or unmix. VASP then calculated the cells in r²SCAN+rVV10 at one k-point, without spin. A cell counts as relaxed if no force is over 0.15 eV/Å. A learned potential proposes how the ions follow a strain or a field, and directions in which it slides are pinned. That can leave one cell's modulus a fifth too high. The moduli are Voigt's averages, an upper bound. Neighbours are counted within 0.4 Å of the sum of their covalent radii but not across four-membered rings, and their means are over the atoms. The mean bond length averages each kind of bond's median. The formation energy is from the elements' crystals and molecules, whose runs had their own cutoff and k-meshes, with no correction. The electrons' responses are plain r²SCAN's. The spectrum is of independent electrons on a finer mesh, with the empty bands raised by HSE06's shift. Tauc's line is fitted where α is 100,000 to 400,000 per cm. The index is at 1550 nm, from that spectrum alone. The index leaves out the defects' absorption, below the Tauc gap or under 0.25 eV in r²SCAN. A nearly gapless cell's index can be a fifth from the others'.", "check_against_measurements": {"summary": "Against measurements on chalcogenide films and glasses, this method's mean error, and its root-mean-square error in a change, were: density 3% low and 4% (32 cases, and 1 with no value); Young's modulus 14% low and 20% (32 cases); index 7% high and 11% (18 cases); dielectric constant κ 4% high and 24% (8 cases, and 2 with no value); Tauc gap 22% low and 29% (27 cases). Over amorphous materials of all sorts, they were 1% high and 2% for 50 bond lengths, and 1% high and 13% for 53 coordination numbers. Between like materials the Tauc gap did no better than predicting no change. There were too few cases to judge dielectric constant κ. No formation energy or thermal conductivity was compared.", "properties": {"density": {"bar": "met", "least_change_taken_as_resolved": "10%"}, "Young's modulus": {"bar": "missed, with an error in a change of 20%, against a bar of 13% and 44% for predicting no change", "least_change_taken_as_resolved": "22%"}, "refractive index": {"bar": "missed, with an error in a change of 11%, against a bar of 3.5% and 22% for predicting no change", "least_change_taken_as_resolved": "13%"}, "mean bond length": {"bar": "missed, with an error in a change of 2.7% among films, against a bar of 2% and 22% for predicting no change", "least_change_taken_as_resolved": "4%"}, "mean coordination number": {"bar": "missed, with an error in a change of 13% (15% among films), against a bar of 10% and 69% for predicting no change", "least_change_taken_as_resolved": "17%"}}, "failed": {"Tauc gap, between like materials": "an error in a change of 29%, against a bar of 9% and 24% for predicting no change"}}, "atoms_in_the_cell": {"S": 11, "Sb": 60, "Te": 30}, "density_g_per_cm3": 5.87, "youngs_modulus_gpa": 26.676, "mean_coordination": 2.752, "mean_bond_length_angstrom": 2.846, "formation_energy_ev_per_atom": 0.018, "refractive_index": 6.014, "tauc_gap_ev": 0.25, "bulk_modulus_gpa": 20.391, "shear_modulus_gpa": 10.405, "hse06_gap_between_levels_at_gamma_ev": 0.552, "failures": ["It gave no response to a field. Its Born charges missed their sum rule by over 0.1 e an atom, as a stalled run's can, and it is left out."], "structure_from_the_learned_potential": {"cubic_cell_side_angstrom": 14.683, "positions_angstrom": {"S": [[1.483, 11.387, 0.61], [7.565, 11.198, 2.173], [14.594, 9.705, 5.742], [14.31, 13.98, 13.854], [9.48, 8.286, 2.99], [8.793, 13.025, 11.743], [4.288, 1.216, 10.085], [0.583, 6.426, 5.335], [7.154, 14.186, 0.252], [12.803, 2.207, 7.482], [7.768, 11.882, 8.504]], "Sb": [[1.489, 4.262, 4.429], [9.916, 10.693, 2.81], [13.626, 8.378, 9.315], [1.142, 4.124, 0.318], [8.982, 1.546, 6.747], [9.973, 9.278, 11.334], [3.823, 5.0, 1.624], [11.536, 5.113, 0.519], [5.262, 13.128, 11.863], [4.842, 4.965, 10.812], [14.208, 1.438, 5.605], [5.651, 11.147, 9.646], [5.672, 0.081, 6.742], [11.921, 1.967, 3.763], [14.436, 12.263, 9.111], [11.238, 12.442, 12.095], [4.477, 6.631, 13.987], [13.001, 6.307, 7.418], [7.219, 8.578, 11.872], [2.608, 3.441, 12.618], [8.143, 14.022, 9.57], [8.944, 0.742, 13.593], [7.164, 4.072, 0.503], [0.749, 10.708, 3.652], [1.997, 0.977, 9.151], [7.572, 8.655, 4.79], [12.479, 14.635, 10.62], [8.999, 6.472, 6.019], [1.213, 9.839, 8.133], [7.541, 6.12, 10.404], [12.872, 7.539, 14.137], [5.167, 3.067, 8.587], [8.233, 7.394, 14.327], [8.325, 5.037, 3.468], [5.787, 6.573, 3.309], [6.353, 13.088, 4.453], [4.409, 1.438, 13.716], [10.515, 6.016, 8.813], [13.632, 11.565, 0.458], [11.683, 7.464, 5.087], [6.502, 6.078, 7.731], [13.368, 0.907, 0.968], [2.036, 13.679, 14.415], [7.848, 11.859, 14.518], [2.693, 6.317, 9.324], [2.229, 13.509, 4.476], [3.912, 12.959, 8.195], [0.519, 1.775, 11.562], [7.771, 0.605, 3.058], [12.041, 10.319, 5.665], [5.085, 2.386, 1.688], [11.559, 6.836, 11.443], [13.192, 3.219, 13.67], [0.954, 6.678, 2.776], [11.936, 10.584, 8.541], [11.109, 3.451, 6.174], [2.884, 7.599, 6.164], [2.021, 10.05, 12.815], [5.926, 8.435, 1.048], [14.054, 3.898, 9.884]], "Te": [[0.672, 6.015, 11.301], [6.643, 2.758, 12.597], [10.933, 13.591, 0.025], [1.59, 3.659, 8.101], [7.101, 2.857, 4.878], [9.538, 2.541, 1.109], [10.561, 9.26, 14.383], [14.142, 13.357, 6.413], [7.99, 3.043, 9.047], [10.711, 14.193, 8.398], [11.131, 2.294, 11.627], [2.432, 12.969, 11.578], [3.57, 11.402, 5.892], [13.547, 9.055, 2.161], [5.156, 11.125, 13.886], [10.157, 14.324, 4.257], [13.485, 12.914, 2.963], [3.26, 1.159, 5.791], [1.36, 1.674, 1.796], [1.789, 7.568, 14.401], [3.178, 8.607, 3.472], [9.501, 8.662, 8.477], [5.583, 8.684, 7.2], [3.149, 9.074, 10.324], [4.32, 13.527, 2.542], [9.051, 11.09, 5.517], [14.038, 10.434, 11.978], [9.759, 5.028, 12.712], [4.041, 5.02, 5.674], [13.221, 4.731, 3.005]]}}, "structure_relaxed_by_dft": {"cubic_cell_side_angstrom": 14.812, "positions_angstrom": {"S": [[1.437, 11.541, 0.651], [7.574, 11.413, 2.295], [14.638, 9.836, 5.688], [14.452, 14.144, 13.952], [9.603, 8.683, 3.207], [8.827, 13.152, 11.983], [4.333, 1.212, 10.13], [0.627, 6.617, 5.378], [7.188, 14.224, 0.259], [12.926, 2.246, 7.528], [7.794, 12.006, 8.813]], "Sb": [[1.297, 4.385, 4.452], [9.939, 11.13, 3.122], [13.681, 8.502, 9.425], [1.289, 4.131, 0.147], [9.069, 1.61, 6.795], [10.034, 9.293, 11.438], [3.748, 4.978, 1.557], [11.553, 5.063, 0.336], [5.257, 13.177, 12.036], [4.913, 4.972, 11.005], [14.311, 1.303, 5.7], [5.64, 11.201, 9.833], [6.108, 14.482, 7.097], [12.129, 2.003, 3.794], [14.65, 12.522, 8.922], [11.274, 12.474, 12.194], [4.542, 6.65, 14.1], [13.028, 6.38, 7.529], [7.338, 8.508, 12.101], [2.656, 3.269, 12.575], [8.113, 14.212, 9.818], [8.981, 0.603, 13.758], [7.163, 3.89, 0.346], [0.76, 10.949, 3.561], [2.066, 0.949, 9.061], [7.465, 8.79, 4.682], [12.531, 14.684, 10.701], [8.934, 6.621, 5.977], [1.113, 9.909, 8.103], [7.593, 6.14, 10.482], [12.878, 7.467, 14.083], [5.271, 3.112, 8.748], [8.467, 7.316, 14.554], [8.681, 5.032, 3.534], [6.093, 6.55, 3.325], [6.561, 12.994, 4.641], [4.412, 1.319, 13.792], [10.461, 6.162, 8.746], [13.741, 11.783, 0.393], [11.696, 7.435, 5.169], [6.429, 6.209, 7.764], [13.392, 0.966, 0.766], [2.095, 13.905, 14.779], [7.897, 11.89, 14.72], [2.735, 6.339, 9.503], [2.539, 13.902, 4.532], [3.977, 13.018, 8.356], [0.527, 1.654, 11.476], [7.833, 0.56, 3.183], [12.181, 10.275, 5.731], [5.007, 2.345, 1.638], [11.632, 6.866, 11.436], [13.273, 3.233, 13.571], [1.073, 6.841, 2.825], [12.102, 10.788, 8.609], [11.256, 3.493, 6.186], [2.961, 7.708, 6.204], [2.003, 10.222, 12.909], [6.069, 8.373, 1.063], [14.221, 3.905, 9.932]], "Te": [[0.669, 6.007, 11.421], [6.739, 2.565, 12.642], [11.056, 13.645, 0.008], [1.64, 3.677, 8.137], [7.219, 2.927, 4.858], [9.53, 2.474, 1.134], [10.68, 9.226, 14.608], [13.643, 13.412, 6.435], [8.121, 3.135, 9.09], [10.649, 14.322, 8.521], [11.23, 2.2, 11.718], [2.427, 13.106, 11.817], [3.481, 11.582, 5.993], [13.756, 9.282, 2.153], [5.215, 11.158, 14.052], [10.362, 14.588, 4.285], [13.782, 13.208, 2.929], [3.978, 1.162, 5.944], [1.232, 1.748, 1.756], [1.942, 7.691, 14.553], [3.389, 8.741, 3.555], [9.593, 8.864, 8.594], [5.631, 8.822, 7.296], [3.016, 9.159, 10.392], [4.203, 13.51, 2.355], [8.923, 11.669, 5.753], [14.089, 10.419, 12.244], [9.756, 5.019, 12.715], [4.065, 5.109, 5.803], [13.482, 5.011, 2.919]]}}, "run_times": ["melt and quench on a learned NEP in LAMMPS, and an anneal on PET-MAD-S 1.6, 6 runs (99 to 101 atoms): 799 to 2,328 s each on 4 vCPUs (AMD EPYC).", "r²SCAN+rVV10 relaxation in VASP, 5 runs (99 to 101 atoms): 787 to 1,649 s each on 16 vCPUs (AMD EPYC).", "r²SCAN response to a field in VASP, with no result, 2 runs: 59 to 18,163 s each on 16 vCPUs (AMD EPYC, Intel Xeon).", "r²SCAN+rVV10 elastic constants in VASP, 5 runs (99 to 101 atoms): 1,014 to 1,880 s each on 16 vCPUs (AMD EPYC, Intel Xeon).", "HSE06 levels in VASP, 4 runs (99 to 101 atoms): 151 to 262 s each on 16 vCPUs (AMD EPYC, Intel Xeon).", "r²SCAN optical spectrum in VASP, 4 runs (99 to 101 atoms): 660 to 847 s each on 16 vCPUs (AMD EPYC).", "r²SCAN response to a field in VASP, 2 runs (99 to 101 atoms): 5,823 to 13,686 s each on 16 vCPUs (AMD EPYC)."]}